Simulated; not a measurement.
{"formula": "CsAgCeBr5", "space_group": "C2/c", "property": "relaxed structure and formation energy", "method": {"name": "r²SCAN+U (U = 1 eV on Ce)", "program": "dft", "known_error": "On oxides and halides of Ce and uranium in our tests, it missed measured formation enthalpies by 0.04 eV per atom on average."}, "notes": ["A learned potential took the relaxation's first steps, and DFT finished it. No distortion of lower symmetry was looked for, except any that an order of spins or orbitals brings, so the crystal may be unstable against one.", "The hull is built from a list of measured and predicted phases of these elements, in the same method. Most of those were relaxed by a learned potential and then loosely by DFT, which in a few left the potential's cell as it was.", "The energies of the metals with a U, and of O₂, F₂ and Cl₂, each have a shift that is fitted to measured formation enthalpies.", "A label such as Br1 counts that element's sites, in the structure's order.", "The formation energy is relative to bcc Cs, fcc Ag, Ce's fitted energy and solid Br₂.", "Our list of phases has no other structure of this formula, so none was compared.", "The electrons with a U may settle in several states, and this is the lowest that a search found in this cell. The moment on Ce is the spin alone, without the orbital moment, which opposes the spin and is usually larger.", "In our tests on UO₂, CeO₂ and CeF₃, the gap in r²SCAN+U was about 1 to 3 eV too narrow (against the measured gaps in Chen and Kaltsoyannis, J. Phys. Chem. C 126, 11426, 2022; Lukens et al., Chemical Science, 2023; and Itoh et al., Journal of Luminescence, 2009).", "r²SCAN+U can choose the wrong magnetic order, or give one to a crystal that really has none."], "caution": "Some of these results are doubtful; see the notes after them.", "structure": {"cell": {"a": 9.612, "b": 13.051, "c": 10.996, "beta": 110.59}, "sites": [["Cs", "4e", 0, 0.353, 0.25], ["Ag", "4e", 0, 0.6888, 0.25], ["Ce", "4a", 0, 0, 0], ["Br", "4e", 0, 0.0764, 0.25], ["Br", "8f", 0.1099, 0.2037, 0.5955], ["Br", "8f", 0.1954, 0.4289, 0.9408]], "relaxed_in": "r²SCAN+U (U = 1 eV on Ce)", "before_relaxation": {"source": "a calculated one from the Alexandria database", "space_group": "C2/c", "cell": {"a": 9.793, "b": 13.285, "c": 11.136, "beta": 112}, "sites": [["Cs", "4e", 0, 0.3457, 0.25], ["Ag", "4e", 0, 0.6915, 0.25], ["Ce", "4a", 0, 0, 0], ["Br", "4e", 0, 0.0703, 0.25], ["Br", "8f", 0.1036, 0.2025, 0.594], ["Br", "8f", 0.1965, 0.4341, 0.931]]}}, "values": {"formation_energy_eV_per_atom": -1.737, "energy_above_hull_meV_per_atom": 44, "band_gap_eV": 2.11, "gap_is_direct": true, "least_direct_gap_eV": 2.11, "density_g_per_cm3": 4.01, "volume_Å3_per_atom": 40.36, "magnetic_order": "antiferromagnetic", "kind_of_order_is_decided_in_this_method": false, "net_moment_μB_per_formula_unit": 0.0, "dimensions_of_bonding": 3, "is_polar": false, "nearest_neighbours_Å": {"Ag–Br": 2.69, "Ce–Br": 2.92, "Cs–Br": 3.61}, "neighbours": {"Cs": "9 Br at 3.61 to 4.53 Å and 1 Ag at 4.38 Å", "Ag": "4 Br (2 at 2.69 and 2 at 2.74 Å) [AgBr₄ tetrahedron, angles 97 to 117°]", "Ce": "6 Br at 2.92 Å [CeBr₆ octahedron, angles 85 to 95°]", "Br1": "2 Ce at 2.92 Å (140° apart) and 1 Cs at 3.61 Å", "Br2": "1 Ag at 2.69 Å, 1 Ce at 2.92 Å and 2 Cs at 3.61 and 4.07 Å", "Br3": "1 Ag at 2.74 Å, 1 Ce at 2.92 Å and 2 Cs at 3.64 and 4.53 Å"}, "lowest_mixture_of_other_formulas": [{"formula": "CsCe2Br7", "space_group": "Pnma", "share_of_atoms": 0.417, "formation_energy_eV_per_atom": -2.243}, {"formula": "Cs2CeBr5", "space_group": "Pnma", "share_of_atoms": 0.333, "formation_energy_eV_per_atom": -2.199, "structure_is_by_analogy": true}, {"formula": "AgBr", "space_group": "Fm-3m", "share_of_atoms": 0.25, "formation_energy_eV_per_atom": -0.456, "structure_is_from": "the Materials Project"}], "energy_above_that_mixture_meV_per_atom": 44}, "notes_on_the_results": {"notes": ["The lowest orders that were compared lie within 1 meV per magnetic atom of each other, so in this method the crystal would order only below about 10 K, if at all, unless other pairs of spins couple more strongly.", "Through its 4 Br, Ag shares corners with 4 Ce. Through its 6 Br, Ce shares corners with 4 Ag and 2 Ce (Ce–Br–Ce 140°). That count leaves out Cs.", "The magnetic order is undecided, since the lowest states are too close to rank with confidence.", "The gap depends on the order: in r²SCAN+U and on the same k-points, another state, with a net moment of 1.0 μB per formula unit, has a gap that is 0.05 eV narrower.", "Occupations of the f shells' natural orbitals, out of 1 for each spin, with U = 1 eV on Ce: Ce, majority 1.00, 0.04 × 2, 0.03, 0.01 × 3 and minority 0.02 × 3, 0.01 × 3, 0.00.", "The band gap is direct, at the zone-boundary point k = (0.5, 0.5, −0.5). Here k is in the reciprocal axes of the conventional cell."]}, "run_times": {"relaxation_and_ground_state": ["The learned potential PET-MAD, first guess at the structure, which DFT may not use (16 atoms): 15 s on 4 vCPUs (AMD EPYC).", "r²SCAN+U single point, 9 runs (16 atoms): from 72 s (18 k-points, light settings) to 3.6 min (18 k-points, spin-polarised) on 4 vCPUs (Intel Xeon), summing to 18 min.", "r²SCAN+U single point, 6 runs (spin-polarised, light settings): from 43 s (16 atoms, 18 k-points) to 77 s (32 atoms, 9 k-points) on 16 vCPUs (Intel Xeon), summing to 5.6 min.", "r²SCAN+U search for the lowest filling of the orbitals, 2 runs (16 atoms, 9 k-points, spin-polarised, light settings): 1.9 to 4.1 min each on 4 vCPUs (Intel Xeon).", "r²SCAN+U relaxation, 3 runs (16 atoms, spin-polarised): from 3.2 min (63 k-points, 2 steps) to 4.7 min (18 k-points, 11 steps) on 16 vCPUs (Intel Xeon), summing to 11 min.", "r²SCAN+U single point with band energies, 2 runs (16 atoms, 63 k-points, spin-polarised): 3.1 min (bands at 69 k-points) and 3.4 min (bands at 85 k-points) on 16 vCPUs (Intel Xeon).", "Together these used 7.8 vCPU-hours."]}}